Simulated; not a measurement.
{"material": "amorphous SiO₂/largely crystalline HfO₂ with an oxide layer of 75% Po and 25% Ra", "family": "dipole layers between amorphous silica and largely crystalline hafnia", "design": {"dopant": "Ra", "codopant": "Po", "share": 75}, "added_cations_1e14_per_cm2": {"Po": 5.44, "Ra": 1.81}, "method": "Learned potentials made this structure. NEP89 quenched the two films, and PET-MAD relaxed them, and then, with every mass set to 25 u, melted the middle of the stack at 5000 K, held it at 3200 K for 4.5 ps, cooled it to 1400 K in 9 ps and then to 100 K, and relaxed it. r²SCAN at 500 eV (PAW, Γ point, dipole correction) then relaxed it for up to 12 steps, towards 0.12 eV/Å. Atoms tagged 0 stayed where the potentials put them, and those tagged 2 moved as one body. The undoped stacks' and crystalline oxides' values were calculated beforehand in the DFT code, with the same PAW files. A threshold shift is the vacuum step of a blank, which is the same stack with a layer of HfO₂, less this stack's.", "check_against_measurements": "This method missed its check: for six elements, differences between mean shifts were 0.32 V off, where 0.25 was allowed and predicting no change gives 0.44. That supports a large change's direction, and not its size. The other quantities are unchecked. No measured shift was compared for Po. No measured shift was compared for Ra.", "limits": "There is no silicon channel, gate metal or fixed charge, and the layer was put at the interface by hand. The potentials have no explicit long-range electrostatics. PET-MAD's energies favour large dipoles more than r²SCAN's do, so it probably exaggerates differences between layers. The slab's free faces can set its gap. The melt's height is fixed by an assumed volume for each oxide, which the added thickness mostly repeats.", "note": "This is one small glass. Its step scatters from glass to glass by 0.6 to 1.2 V, depending on the layer, so only the mean of many is a prediction. A state's shares are as the DFT code divides it among the atoms, and another division would give other shares.", "zero_of_the_shifts": "The blank only adds HfO₂ to HfO₂, which should shift nothing, yet its vacuum step lies 0.26 ± 0.05 V from that of the stack with no layer, for an unknown cause. So the zero of these shifts is unsure by about that much, and those from the blank were mostly more negative than the measured ones.", "threshold_shift_of_all_cells_V": {"mean": -1.266, "standard_error": 0.074, "cells": 126, "mean_from_the_stack_with_no_layer": -0.997}, "r2SCAN": {"vacuum_step_hafnia_less_silica_eV": -0.741, "slab_gap_eV": 2.914, "highest_filled_state_shares": {"Si": 0.0, "O": 0.95, "Hf": 0.05, "Ra": 0.0, "Po": 0.0}, "lowest_empty_state_shares": {"Si": 0.01, "O": 0.49, "Hf": 0.02, "Ra": 0.01, "Po": 0.48}, "threshold_shift_V": -0.768, "largest_force_left_eV_per_angstrom": 0.337, "dopants": {"Po": {"effective_coordination_number": 3.8, "oxygen_bond_angstrom": 2.089, "share_of_its_oxygens_on_Si": 0.35, "share_of_its_oxygens_on_Hf": 0.55}, "Ra": {"effective_coordination_number": 7.06, "oxygen_bond_angstrom": 2.801, "share_of_its_oxygens_on_Si": 0.2, "share_of_its_oxygens_on_Hf": 0.8}}, "Si_O_Si_bridges": 44, "oxygens_on_one_Si": 8, "O_O_bonds": 0}, "structure_from_the_learned_potentials": {"cell_angstrom": [10.5, 10.5, 30.0], "elements": "Si O O O O O O Si O Si O O Si O Si Si O O O O O O O Si O Si Si Si O Si O O Si O Si O O O Si Si O O O O O O Si Si O O O O O O Si Si O O O O O Si Si O O O O Si O Si O Si O Hf Hf O Hf Hf Hf O O Hf Hf O O Hf Hf O Hf O O O O O O O Hf O Hf Hf O O O Hf O O O O O O Hf O O Hf O O O Hf O O O Hf O O O Hf O Hf O O O O O O O Hf Hf O Hf Hf O O O O Ra O O O Po O Ra O O O O O Po Po O O Po Po O O Po O", "tags": "0001010101010001011001101010100111000001011010011110001100101100101111101222212122212212112121222111122122112211111112222221122111212121122121111111111111111111111111", "positions_angstrom": [[4.192, 7.309, 6.413], [10.113, 2.678, 7.089], [5.676, 0.878, 5.291], [6.414, 3.169, 11.791], [7.445, 2.252, 6.796], [0.139, 4.702, 10.526], [2.158, 2.069, 6.567], [5.654, 6.402, 13.455], [2.629, 6.923, 6.185], [9.576, 9.952, 12.638], [1.363, 6.406, 8.513], [4.236, 4.461, 12.239], [7.486, 5.762, 8.747], [6.693, 7.176, 8.634], [5.198, 10.013, 6.11], [8.208, 0.314, 9.909], [8.448, 8.192, 6.546], [7.635, 5.052, 10.178], [6.789, 5.684, 12.53], [10.499, 6.681, 6.146], [5.989, 3.708, 5.423], [4.124, 2.553, 10.522], [2.47, 5.51, 10.69], [3.377, 1.341, 7.363], [3.891, 7.472, 16.922], [1.363, 6.176, 6.886], [6.682, 9.315, 13.796], [5.959, 2.256, 6.173], [5.396, 8.541, 10.293], [1.162, 3.162, 7.249], [6.44, 9.789, 7.131], [0.018, 5.98, 12.881], [1.417, 4.983, 9.556], [0.012, 8.624, 12.802], [8.837, 1.728, 7.394], [5.156, 6.067, 6.053], [8.263, 9.516, 8.949], [6.666, 4.734, 7.793], [5.213, 7.354, 9.251], [10.391, 4.549, 12.143], [4.788, 8.552, 5.507], [4.006, 0.015, 10.919], [4.838, 6.011, 10.058], [4.737, 2.256, 7.273], [6.656, 0.428, 10.407], [1.644, 3.34, 8.805], [6.424, 5.077, 6.199], [5.496, 9.959, 11.019], [4.432, 9.966, 17.132], [6.446, 7.724, 13.99], [6.192, 10.012, 15.127], [8.926, 6.031, 8.064], [8.643, 1.626, 9.001], [3.774, 10.405, 6.779], [4.787, 2.977, 11.933], [7.398, 4.476, 11.663], [4.245, 7.67, 8.01], [7.83, 5.786, 5.698], [8.838, 4.026, 12.281], [1.404, 4.589, 6.562], [1.704, 10.245, 15.187], [0.18, 7.302, 13.834], [8.938, 6.659, 6.553], [8.978, 0.225, 6.781], [1.676, 7.255, 14.538], [2.813, 1.052, 8.86], [0.85, 3.485, 12.94], [3.15, 1.258, 10.396], [1.79, 1.309, 11.301], [3.912, 5.768, 11.368], [5.438, 5.529, 14.79], [8.029, 9.513, 7.339], [0.645, 0.589, 17.375], [9.497, 1.687, 24.282], [4.25, 9.52, 23.181], [0.751, 8.082, 24.706], [5.998, 1.685, 24.283], [2.687, 0.468, 17.03], [9.497, 6.936, 24.281], [4.251, 9.789, 21.009], [2.499, 8.404, 22.889], [7.747, 9.523, 23.185], [2.499, 6.933, 24.278], [4.26, 4.571, 21.044], [0.745, 5.641, 24.648], [0.748, 4.27, 23.18], [9.496, 5.921, 20.575], [7.743, 5.643, 24.655], [2.57, 0.609, 20.501], [0.851, 9.744, 21.052], [7.749, 2.836, 24.709], [9.552, 9.811, 19.203], [5.999, 3.156, 22.893], [9.429, 7.378, 19.024], [7.75, 8.085, 24.709], [4.248, 8.082, 24.707], [7.747, 4.273, 23.183], [10.262, 0.728, 13.419], [7.799, 8.618, 19.451], [5.794, 0.626, 20.65], [7.706, 10.041, 21.027], [2.498, 3.153, 22.888], [4.246, 2.832, 24.707], [4.239, 8.342, 18.838], [7.744, 0.394, 24.657], [9.486, 0.434, 22.698], [7.972, 3.735, 16.942], [5.956, 9.832, 19.105], [0.751, 2.832, 24.706], [2.494, 0.429, 22.696], [2.406, 5.768, 20.528], [7.716, 4.481, 21.019], [4.143, 7.083, 20.465], [4.32, 3.319, 19.271], [6.153, 2.104, 19.289], [7.708, 7.115, 20.876], [7.681, 9.09, 17.318], [0.749, 9.52, 23.181], [9.497, 8.408, 22.893], [5.994, 0.433, 22.697], [0.745, 0.391, 24.65], [4.248, 4.271, 23.18], [2.495, 5.679, 22.696], [8.827, 2.066, 19.609], [5.936, 4.728, 19.074], [5.999, 6.934, 24.282], [5.992, 5.682, 22.695], [5.928, 6.043, 20.576], [2.517, 9.674, 18.966], [6.121, 2.32, 15.08], [4.249, 0.391, 24.653], [8.603, 1.098, 16.069], [5.999, 8.407, 22.894], [4.154, 1.874, 20.838], [9.486, 5.683, 22.696], [7.654, 3.583, 19.138], [9.707, 0.662, 20.635], [9.498, 3.158, 22.893], [2.498, 1.684, 24.28], [0.684, 8.478, 19.382], [4.248, 5.64, 24.652], [2.892, 2.004, 15.735], [0.899, 1.718, 20.446], [0.694, 4.602, 21.025], [0.585, 3.13, 18.305], [2.668, 4.476, 19.008], [4.352, 6.854, 12.519], [5.784, 9.801, 12.577], [4.352, 3.454, 15.276], [0.733, 7.085, 20.824], [7.424, 6.543, 16.487], [0.866, 8.386, 17.138], [9.224, 4.828, 18.914], [3.013, 1.71, 18.604], [4.158, 2.098, 13.137], [9.202, 10.47, 11.149], [8.095, 2.784, 15.183], [1.711, 1.6, 13.341], [2.214, 7.094, 18.817], [4.702, 3.547, 17.208], [10.336, 9.854, 15.953], [6.42, 0.176, 17.036], [6.126, 7.379, 18.877], [9.608, 7.419, 15.024], [2.06, 6.762, 16.602], [8.228, 9.659, 13.483]]}, "structure_after_r2SCAN": {"cell_angstrom": [10.5, 10.5, 30.0], "elements": "Si O O O O O O Si O Si O O Si O Si Si O O O O O O O Si O Si Si Si O Si O O Si O Si O O O Si Si O O O O O O Si Si O O O O O O Si Si O O O O O Si Si O O O O Si O Si O Si O Hf Hf O Hf Hf Hf O O Hf Hf O O Hf Hf O Hf O O O O O O O Hf O Hf Hf O O O Hf O O O O O O Hf O O Hf O O O Hf O O O Hf O O O Hf O Hf O O O O O O O Hf Hf O Hf Hf O O O O Ra O O O Po O Ra O O O O O Po Po O O Po Po O O Po O", "tags": "0001010101010001011001101010100111000001011010011110001100101100101111101222212122212212112121222111122122112211111112222221122111212121122121111111111111111111111111", "positions_angstrom": [[4.192, 7.309, 6.413], [10.113, 2.678, 7.089], [5.676, 0.878, 5.291], [6.382, 3.335, 11.969], [7.445, 2.252, 6.796], [0.092, 4.762, 10.505], [2.158, 2.069, 6.567], [5.622, 6.716, 13.363], [2.629, 6.923, 6.185], [9.306, 10.177, 12.748], [1.363, 6.406, 8.513], [4.181, 4.532, 12.241], [7.486, 5.762, 8.747], [6.693, 7.176, 8.634], [5.198, 10.013, 6.11], [8.072, 0.346, 9.858], [8.448, 8.192, 6.546], [7.593, 5.064, 10.181], [6.732, 5.944, 12.448], [10.499, 6.681, 6.146], [5.989, 3.708, 5.423], [4.215, 2.569, 10.502], [2.44, 5.519, 10.668], [3.377, 1.341, 7.363], [3.244, 8.527, 16.949], [1.363, 6.176, 6.886], [6.425, 9.727, 13.786], [5.959, 2.256, 6.173], [5.361, 8.549, 10.306], [1.162, 3.162, 7.249], [6.44, 9.789, 7.131], [0.097, 6.227, 12.758], [1.385, 4.988, 9.544], [-0.373, 8.793, 12.922], [8.837, 1.728, 7.394], [5.156, 6.067, 6.053], [8.263, 9.516, 8.949], [6.666, 4.734, 7.793], [5.213, 7.354, 9.251], [10.377, 4.753, 12.141], [4.788, 8.552, 5.507], [3.868, 0.01, 10.883], [4.825, 6.02, 10.059], [4.737, 2.256, 7.273], [6.46, 0.497, 10.069], [1.644, 3.34, 8.805], [6.424, 5.077, 6.199], [5.395, 10.055, 10.863], [3.849, 11.032, 16.997], [6.227, 8.113, 13.894], [5.675, 10.447, 14.983], [8.926, 6.031, 8.064], [8.643, 1.626, 9.001], [3.774, 10.405, 6.779], [4.742, 3.038, 11.961], [7.36, 4.645, 11.709], [4.245, 7.67, 8.01], [7.83, 5.786, 5.698], [8.806, 4.292, 12.362], [1.404, 4.589, 6.562], [1.321, 10.942, 15.33], [-0.066, 7.447, 13.867], [8.938, 6.659, 6.553], [8.978, 0.225, 6.781], [1.396, 7.688, 14.612], [2.813, 1.052, 8.86], [0.854, 3.724, 12.953], [3.12, 1.347, 10.39], [1.78, 1.556, 11.26], [3.862, 5.818, 11.343], [5.463, 5.839, 14.715], [8.029, 9.513, 7.339], [0.009, 1.842, 17.044], [8.808, 2.891, 24.172], [3.56, 10.724, 23.071], [0.062, 9.285, 24.595], [5.309, 2.889, 24.172], [2.124, 1.535, 16.997], [8.808, 8.14, 24.17], [3.59, 10.963, 20.785], [1.81, 9.608, 22.778], [7.058, 10.727, 23.074], [1.81, 8.137, 24.168], [3.577, 5.732, 20.923], [0.056, 6.845, 24.537], [0.059, 5.474, 23.069], [8.808, 7.065, 20.476], [7.054, 6.847, 24.544], [1.871, 1.827, 20.375], [0.196, 10.925, 20.94], [7.06, 4.039, 24.598], [8.9, 11.002, 19.067], [5.31, 4.36, 22.782], [8.764, 8.528, 18.958], [7.06, 9.289, 24.598], [3.558, 9.286, 24.596], [7.058, 5.477, 23.072], [10.113, 0.935, 13.396], [7.135, 9.771, 19.378], [5.131, 1.81, 20.483], [7.031, 11.209, 20.925], [1.809, 4.357, 22.777], [3.557, 4.036, 24.596], [3.607, 9.497, 18.866], [7.054, 1.598, 24.546], [8.797, 1.638, 22.587], [7.368, 4.553, 16.946], [5.406, 11.029, 18.942], [0.062, 4.036, 24.596], [1.805, 1.633, 22.586], [1.71, 6.972, 20.475], [6.985, 5.659, 20.914], [3.511, 8.249, 20.472], [3.586, 4.542, 19.152], [5.372, 3.278, 19.072], [7.039, 8.282, 20.796], [7.159, 10.031, 17.228], [0.06, 10.724, 23.07], [8.808, 9.612, 22.783], [5.304, 1.637, 22.586], [0.056, 1.595, 24.539], [3.559, 5.475, 23.069], [1.806, 6.883, 22.585], [8.044, 3.202, 19.621], [5.228, 5.878, 18.905], [5.309, 8.137, 24.171], [5.303, 6.886, 22.584], [5.273, 7.179, 20.469], [1.794, 10.899, 18.79], [5.285, 3.21, 15.382], [3.56, 1.595, 24.542], [7.847, 2.021, 15.589], [5.31, 9.61, 22.783], [3.464, 3.057, 20.711], [8.797, 6.887, 22.585], [6.919, 4.694, 19.067], [9.034, 1.821, 20.536], [8.809, 4.362, 22.783], [1.809, 2.888, 24.169], [-0.007, 9.636, 19.298], [3.559, 6.844, 24.541], [2.41, 2.861, 15.419], [0.206, 2.89, 20.272], [-0.009, 5.784, 20.913], [-0.14, 4.331, 18.12], [1.938, 5.738, 18.916], [4.242, 6.953, 12.471], [5.858, 10.163, 12.377], [3.664, 4.515, 15.125], [0.019, 8.267, 20.755], [7.242, 7.406, 16.615], [0.099, 9.309, 17.059], [8.45, 6.011, 18.784], [2.352, 2.924, 18.441], [3.996, 2.171, 13.086], [8.843, 10.563, 11.246], [7.229, 3.83, 15.118], [1.73, 1.866, 13.322], [1.63, 8.368, 18.879], [3.558, 5.049, 16.977], [9.851, 10.916, 15.821], [5.873, 1.002, 16.743], [5.441, 8.547, 18.842], [9.337, 7.138, 14.989], [1.477, 7.712, 16.755], [8.016, 10.011, 13.743]]}, "run_times": ["melt and quench of 2 cells with the learned potential PET-MAD, 64 runs (166 atoms): 2,063 to 6,003 s each on 4 vCPUs (AMD EPYC, Intel Xeon).", "r²SCAN relaxation, 128 runs (166 atoms): 557 to 3,109 s each on 16 vCPUs (AMD EPYC, Intel Xeon).", "HSE06 single point, 4 runs (166 atoms): 847 to 1,569 s each on 16 vCPUs (AMD EPYC, Intel Xeon)."]}